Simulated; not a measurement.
{"formula": "Mg5GaSn6", "space_group": "Cmmm", "property": "Bader charges", "method": {"name": "r²SCAN, with Bader's analysis of the density", "program": "our DFT code", "known_error": "In our tests on over 100 crystals, our DFT code's and VASP's mean charges of an element differed by 0.01 e in the median, and by about 0.3 e at most, in perchlorates, where our DFT code's match a calculation with all the electrons."}, "notes": ["Sites are numbered by element in the order of the structure's list, and are given only where an element's atoms differ by 0.05 e or more.", "A Bader charge is not an oxidation state: in a salt it's usually smaller, and in an alloy it also counts how the atoms share the space.", "Our own script averages the atoms' charges, and gives any maximum of the density on a bond between two like atoms of a non-metal or metalloid to those atoms.", "Electrons between the atoms, as in an electride, count as an atom's unless the density has a maximum there.", "The values leave out spin–orbit coupling.", "The remaining notes are on the crystal's structure and ground state.", "r²SCAN puts grey tin, the reference for Sn, about 0.1 eV per atom too far below white tin, the metal (against the real difference in Mehl et al., arXiv:2010.07168). So a metal's formation energy can be about 0.1 eV too high for each Sn atom, as our fit to measured intermetallics also finds, with a wide scatter. That changes its energy above the hull only where elemental Sn is a competing phase."], "structure": {"cell": {"a": 4.666, "b": 13.868, "c": 8.669}, "sites": [["Mg", "2a", 0, 0, 0], ["Mg", "4i", 0, 0.3321, 0], ["Mg", "4j", 0, 0.3394, 0.5], ["Ga", "2d", 0, 0, 0.5], ["Sn", "4l", 0, 0.5, 0.244], ["Sn", "8n", 0, 0.1668, 0.2495]], "relaxed_in": "r²SCAN", "starting_structure": "a calculated one from the Alexandria database"}, "values": {"mean_charges_e": {"Mg": 1.48, "Ga": -0.22, "Sn": -1.2}, "charges_of_unlike_sites_e": {"Sn1": -1.11, "Sn2": -1.24}, "mean_basin_volumes_Å3": {"Mg": 7.8, "Ga": 22.8, "Sn": 36.4}}, "ground_state": {"method": "r²SCAN", "program": "our DFT code", "energy_above_hull_meV_per_atom": 139, "magnetic_order": "none"}, "run_times": {"this_property": ["Our DFT code, r²SCAN single point with Bader charges (12 atoms, 324 k-points): 14 s on 16 vCPUs (AMD EPYC)."]}}